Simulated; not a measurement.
{"formula": "K2U3O8(TeO3)2", "space_group": "P-1", "property": "dielectric response", "method": {"name": "r²SCAN perturbation theory, at 0 K", "program": "dft", "known_error": "In our tests against measurements, in r²SCAN, electronic permittivities under 5, in transition metals' compounds, were typically 10% off (4 crystals), and static ones under 20 were 4% off (85, mostly measured at room temperature), but no tested crystal had Pa or a heavier actinide."}, "notes": ["The indices and the reflectance, at normal incidence, hold well below the gap and above the vibrations, and the polarisability is by Clausius and Mossotti's relation. A single permittivity is a mean over directions, and the single index and the reflectance follow from the mean electronic permittivity. The principal indices are listed lowest first, and the birefringence is their spread.", "Tensors have x along a and y in the plane of a and b, and a Born tensor is that of the atom at its site's listed position, with a row for each direction of the field. An element's sites are numbered in the structure's order.", "The listed frequencies are harmonic, at Γ and transverse, with each degenerate set given once. Stability away from Γ wasn't calculated.", "The values leave out spin–orbit coupling.", "The remaining notes are on the crystal's structure and ground state.", "Where empty 5f levels set the gap, that in r²SCAN can be far narrower than a hybrid functional's, and we haven't tested it against measurement.", "With spin–orbit coupling a gap in r²SCAN is usually too narrow, so it needn't be nearer the real one than the gap without."], "structure": {"cell": {"a": 6.918, "b": 7.005, "c": 7.995, "alpha": 101.92, "beta": 104.01, "gamma": 99.18}, "sites": [["K", "2i", 0.3973, 0.704, 0.8398], ["U", "1a", 0, 0, 0], ["U", "2i", 0.1673, 0.6015, 0.2377], ["Te", "2i", 0.3168, 0.1616, 0.4863], ["O", "2i", 0.0095, 0.681, 0.9758], ["O", "2i", 0.0513, 0.3971, 0.675], ["O", "2i", 0.1908, 0.9606, 0.2715], ["O", "2i", 0.2344, 0.0354, 0.933], ["O", "2i", 0.2637, 0.3575, 0.3646], ["O", "2i", 0.397, 0.6105, 0.1611], ["O", "2i", 0.4093, 0.8082, 0.5184]], "relaxed_in": "r²SCAN", "starting_structure": "a measured one from the Crystallography Open Database"}, "values": {"static_permittivity": 15.5, "electronic_permittivity": 3.79, "ionic_permittivity": 11.7, "refractive_index": 1.95, "principal_refractive_indices": [1.733, 1.996, 2.091], "birefringence": 0.358, "reflectance_below_the_gap": 0.103, "electronic_polarisability_Å3_per_formula_unit": 41.2, "static_permittivity_tensor": [[8.9, -1.86, 3.62], [-1.86, 22.2, 5.9], [3.62, 5.9, 15.4]], "electronic_permittivity_tensor": [[3.44, -0.25, 0.48], [-0.25, 4.29, 0.05], [0.48, 0.05, 3.63]], "born_charges_e": [{"site": "K", "mean": 1.27, "tensor": [[1.48, 0.05, -0.1], [0.07, 1.12, -0.02], [-0.16, -0.02, 1.2]]}, {"site": "U1", "mean": 5.51, "tensor": [[5.11, -0.62, 0.54], [-0.69, 6.86, -0.32], [0.32, -0.79, 4.57]]}, {"site": "U2", "mean": 5.98, "tensor": [[5.59, -0.09, 0.87], [-0.21, 6.66, -0.11], [0.8, 0.24, 5.69]]}, {"site": "Te", "mean": 3.81, "tensor": [[3.61, -0.75, 0.81], [-0.63, 4.35, 0.2], [1.45, 0.12, 3.47]]}, {"site": "O1", "mean": -2.74, "tensor": [[-0.93, 0.44, -0.99], [0.52, -4.35, -0.31], [-0.82, -0.46, -2.94]]}, {"site": "O2", "mean": -1.57, "tensor": [[-2.75, -0.12, 0.78], [0.1, -0.82, -0.09], [0.99, -0.02, -1.12]]}, {"site": "O3", "mean": -2.21, "tensor": [[-0.85, 0.17, -1.13], [0.24, -2.72, -0.87], [-0.68, -0.37, -3.05]]}, {"site": "O4", "mean": -1.42, "tensor": [[-2.45, -0.27, 0.4], [-0.31, -0.95, 0.1], [0.46, 0.11, -0.87]]}, {"site": "O5", "mean": -2.27, "tensor": [[-1.11, 1.17, -0.79], [0.8, -3.9, 1.61], [-0.5, 1.13, -1.8]]}, {"site": "O6", "mean": -1.53, "tensor": [[-2.58, -0.18, 0.41], [-0.48, -0.92, 0.1], [-0.15, -0.05, -1.09]]}, {"site": "O7", "mean": -2.08, "tensor": [[-2.57, -0.11, -0.54], [0.24, -1.9, -0.47], [-1.55, -0.29, -1.76]]}], "infrared_active_frequencies_cm-1": [38, 60, 98, 106, 112, 117, 124, 125, 152, 168, 170, 199, 214, 220, 248, 258, 265, 271, 294, 319, 347, 384, 432, 453, 649, 658, 763, 793, 822, 827], "permittivity_that_each_adds": [4.03, 0.13, 0.33, 0.4, 0.35, 0.08, 0.34, 0.16, 0.15, 0.37, 0.47, 0.34, 0.18, 0.22, 0.07, 0.86, 0.73, 0.07, 0.09, 0.08, 0.7, 0.41, 0.17, 0.31, 0.17, 0.17, 0.04, 0.09, 0.04, 0.13], "other_optical_frequencies_cm-1": [64, 70, 84, 90, 104, 116, 123, 125, 143, 150, 157, 179, 206, 216, 239, 261, 267, 280, 313, 351, 359, 378, 444, 538, 646, 671, 735, 786, 823, 833], "highest_polar_longitudinal_frequency_cm-1": 907}, "ground_state": {"method": "r²SCAN", "program": "dft", "energy_above_hull_meV_per_atom": 0, "magnetic_order": "none"}, "notes_on_the_results": {"notes": ["Of the 11.7 that the ions add to the mean permittivity, 4.03 comes from the vibration at 38 cm⁻¹ (kinetic energy 51% U and 42% O). The polar vibrations' mean frequency, weighted by what each adds and taken over inverse squares, is 62 cm⁻¹.", "The lowest optical vibration's kinetic energy is 51% U and 42% O, and the highest one's 91% O.", "The structure's symmetry forbids piezoelectricity."]}, "run_times": {"this_property": ["r²SCAN DFPT Γ-point phonons, permittivity and Born charges with their ground state (21 atoms, 48 k-points, 4×4×4 k-mesh for the field's response in a reduced basis): 64 min on 16 vCPUs (Intel Xeon)."]}}